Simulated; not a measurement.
{"formula": "C4H14Cl2N2Pd", "space_group": "P2_1/c", "property": "band gap", "method": {"name": "HSE06, without phonons or spin–orbit coupling, but for the values that name the coupling", "program": "dft", "known_error": "In our tests on crystals of molecules or rare-gas atoms, HSE06's gap was 2 to 4.6 eV narrower than our G₀W₀'s and 3.8 narrower than one measured band gap, though 0.3 above one edge of absorption."}, "notes": ["If this gap lies between the filled and the empty d levels of Pd, excitations within that shell can absorb light far below it.", "Coordinates of k are in the reciprocal axes of the conventional cell."], "structure": {"cell": {"a": 7.579, "b": 5.966, "c": 10.022, "beta": 100.06}, "sites": [["N", "4e", 0.1938, 0.209, 0.1013], ["H", "4e", 0.1344, 0.2161, 0.6741], ["H", "4e", 0.1352, 0.0274, 0.4598], ["H", "4e", 0.301, 0.5445, 0.7368], ["H", "4e", 0.3325, -0.0113, 0.5824], ["H", "4e", 0.3295, 0.1854, 0.4476], ["H", "4e", 0.4119, 0.5046, 0.5957], ["H", "4e", 0.4455, 0.1916, 0.2308], ["Pd", "2a", 0, 0, 0], ["C", "4e", 0.2513, 0.1116, 0.5176], ["C", "4e", 0.3478, 0.0794, 0.1711], ["Cl", "4e", 0.1716, 0.5846, 0.3365]], "relaxed_in": "r²SCAN+rVV10", "starting_structure": "a measured one from the Crystallography Open Database"}, "values": {"band_gap_eV": 4.18, "gap_type": "direct", "valence_top_at": "Γ", "conduction_bottom_at": "Γ", "least_direct_gap_eV": 4.18, "band_gap_with_spin_orbit_eV": 4.08}, "ground_state": {"method": "r²SCAN+rVV10", "program": "dft", "energy_above_hull_meV_per_atom": 141, "band_gap_eV": 2.75, "magnetic_order": "none"}, "notes_on_the_results": {"notes": ["The conduction bands are as low at the zone-boundary point k = (0, 0, 0.5), to within 0.01 eV.", "The gap with spin–orbit coupling is HSE06's, less the 0.10 eV that the coupling takes from the gap in r²SCAN on this structure.", "The remaining notes are on the crystal's structure and ground state.", "Its volume ends 7% smaller than in the measured structure from which it began. The calculation leaves out thermal and zero-point expansion."]}, "run_times": {"this_property": ["HSE06 single point with band energies (46 atoms, 24 k-points, bands at 6 k-points): 35 s on 16 vCPUs (AMD EPYC).", "r²SCAN single point (46 atoms, 24 k-points): 12 s on 4 vCPUs (AMD EPYC).", "r²SCAN single point (46 atoms, 80 k-points): 12 s on 16 vCPUs (AMD EPYC).", "r²SCAN single point with band energies, 3 runs (46 atoms, 24 k-points): from 7 s (bands at 10 k-points) to 13 s (bands at 64 k-points) on 16 vCPUs (AMD EPYC), summing to 29 s.", "r²SCAN+SOC single point with band energies (46 atoms, 24 k-points, with a search for the band edges over many further k-points): 19 s on 16 vCPUs (AMD EPYC).", "Together these used 26 vCPU-minutes.", "Of these, the runs added for a study of the band edges with spin–orbit coupling (methods run: r²SCAN, r²SCAN+SOC) used 17 vCPU-minutes.", "A calculation may also rest on runs that weren't added for it."]}}